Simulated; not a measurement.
{"step": "SiH3N(CH3)2* → N(CH3)2* + SiH3*", "covered_by": "Mo*, 24 in the cell, or 17.7 a nm²", "face": "Mo₃Si(110)", "about": "Part of a network of reactions for the thermal atomic layer deposition of Mo3Si on itself. The slab was cut from the crystal at rev-vdW-DF2's lattice (a = 4.891 Å), and is 6.7 Å thick, with its lowest 44% of atoms held and Si outermost. In rev-vdW-DF2 it had the lowest surface energy of 15 endings of 5 low-index faces that aren't polar, each in its smallest cell, at chemical potentials midway between those of the film's equilibria with its two neighbouring solids. In rev-vdW-DF2's tests of this slab with Cl, CO and an adatom, a finer k-mesh than the energies' moved an energy of adsorption by up to 0.008 eV (0.5%), a wider cell (where the site was the same) by 0.005 eV (0.3%), and more held layers by 0.05 eV (3.1%), where the percentages are of those energies' mean size.", "method": "Plane-wave PAW DFT in our DFT code. rev-vdW-DF2 made the structures and vibrations, from starts that learned potentials proposed, and r²SCAN+rVV10, optB88-vdW and RPBE are single points on those structures. optB88-vdW is close kin to rev-vdW-DF2, so their agreement shows little. RPBE has no dispersion, so it binds large fragments too weakly, to the slab and to each other. A star marks what is adsorbed. Energies are electronic, with no zero-point energy unless they say so. PET-MAD ran with D3 dispersion. The slab is Mo48Si24, with its lowest 32 atoms held, in a cell of 1.35 nm² by 27.5 Å, with a dipole correction. Its k-mesh is 2×2 shifted for structures and 3×3 shifted for energies, which are extrapolated from a Gaussian smearing of 0.2 eV. Each energy had a search for lower electronic states. rev-vdW-DF2's also tested for a magnet, and the other methods have spin only where it found one. In a bond or a structure the slab's atoms are marked (s) and the layer's (l), and z is from the slab's highest atom under the layer alone. Atoms count as bonded within 1.22 times the sum of their covalent radii plus 0.1 Å, and hollows of different stacking aren't told apart. Wavenumbers are with the slab held still, so by the reduced mass the stretch of a bond to one of its atoms is too low, by up to about half where that atom is much the lighter. The layer is held still too, so the stretch of a heavy atom's bond to one of its light atoms can be several times too low. The layer serves as the surface. Its atoms stay near their places in the lowest arrangement found in which all touch the slab, and none of the slab's moves by over about 1.8 Å. Each energy is taken against that layer alone. Whatever the equation names is added to the whole layer. Whether such a layer would form, or last at a process's temperature, isn't tested here. Each reactant and product is at its lowest found, in a cell of its own with the whole layer.", "the_layer_alone_in_rev-vdW-DF2": {"copies_by_their_bonds": {"Mo to 3 Mo and 3 Si": 8, "Mo to 2 Mo and 2 Si": 8, "Mo to 1 Si": 8}, "contacts_of_bonding_length_between_copies": {"Mo–Mo": 80}}, "search": "The learned potential PET-MAD began 18 scans and 40 guesses with the bonds half made, and refined the lowest. DFT tried 1 of its lowest paths, and a lower one may exist. Moves between sites are taken to be faster than the step.", "known_errors": ["Against 15 barriers of small molecules on Ru, Rh, Ir and NiAl, derived from measurements (three are those of functionals that match molecular beams, one of them RPBE), the mean absolute error was 0.41 eV (46% of the mean size) in rev-vdW-DF2, 0.50 (55%) in r²SCAN+rVV10, 0.35 (39%) in optB88-vdW and 0.16 (18%) in RPBE. On average rev-vdW-DF2 put the 7 from the gas 0.56 eV (77%) too low, the 5 splittings on the surface 0.29 eV (31%) too low and the 3 recombinations 0.28 eV (22%) too high. In rev-vdW-DF2, 29 differences between them of over 0.2 eV (0.87 on average) were 58% off, and 86% had the right sign. So rev-vdW-DF2 missed our pass mark (0.2 eV and 25%, with differences under 50% off and 85% right in sign). RPBE met it. Trends between faces are barely tested. No measured case had a halogen, a precursor or a large ligand, or was on Mo or a silicide.", "That check is of clean faces. Among spectators only two values were checked, water's binding among O on Ru and CO's barrier to burning among O on Rh (with 0.44 of a layer, against the measured 0.5), and the mean absolute error was 0.18 eV (20% of the mean size) in rev-vdW-DF2, 0.33 (37%) in r²SCAN+rVV10, 0.18 (21%) in optB88-vdW and 0.27 (30%) in RPBE. These are too few for a pass.", "A lower arrangement may exist. A fragment that is no step's reactant has seldom had such a start.", "Of 161 random states and tops on covered faces, a search twice as long from another seed found one lower by over 0.1 eV for 29 (18%), by 1.12 eV at most, and only a higher one for 25. It found one for 1 of the 2 that had none.", "In 14 random cases with no spin in the narrower cells, VASP's r²SCAN+rVV10 gave the saddles' heights over their two ends within 0.008 eV of this program's on average (1.0% of their mean size), and 0.04 eV at worst."], "outcome": "The top is a saddle that was converged on DFT's forces, with a negative curvature along its mode. DFT relaxations from its two sides gave the structures before and after it. Those could stop at 0.05 eV/Å, so either may be a shelf and no true minimum.", "top_above_the_reactants_eV": {"covered": {"rev-vdW-DF2": 0.17, "r²SCAN+rVV10": 0.18, "optB88-vdW": 0.2, "RPBE": 0.11, "range": "0.09 eV, 55% of their mean size (0.03 eV without RPBE)"}, "clean": {"rev-vdW-DF2": 1.54, "r²SCAN+rVV10": 1.66, "optB88-vdW": 1.52, "RPBE": 1.6}}, "top_above_the_free_molecule_eV": {"covered": {"rev-vdW-DF2": -3.34, "r²SCAN+rVV10": -3.72, "optB88-vdW": -3.19, "RPBE": -2.25, "range": "1.47 eV, 47% of their mean size (0.53 eV without RPBE)", "signs": "agree"}, "clean": {"rev-vdW-DF2": -0.73, "r²SCAN+rVV10": -0.8, "optB88-vdW": -0.57, "RPBE": 0.49}}, "rise_of_the_top_from_the_clean_face_eV": {"rev-vdW-DF2": -2.62, "r²SCAN+rVV10": -2.92, "optB88-vdW": -2.61, "RPBE": -2.74, "range": "0.31 eV, 11% of their mean size (0.31 eV without RPBE)", "signs": "agree"}, "rates": {"about": "By transition-state theory, at kT/h over the highest in free energy of the top and the two sides, with no tunnelling, diffusion or count of equivalent paths. Where two fragments meet, a constant is per site, and is to be multiplied by both coverages. The adsorbate's atoms vibrate harmonically on a rigid slab, with imaginary modes and those under 50 cm⁻¹ raised to that, which understates the entropy of what is loosely bound. They leave out the layer's own vibrations and the entropy of its arrangements. The products apart have no energy here, so no rise to them is counted.", "°C": [200, 300, 400], "forward": {"rev-vdW-DF2_zero_point_change_to_the_top_eV": -0.09, "rev-vdW-DF2_prefactor_over_the_top_at_300_°C_per_s": "2.4e+13", "log10_rate_constant_per_s": {"rev-vdW-DF2": [12.4, 12.7, 12.8], "r²SCAN+rVV10": [12.3, 12.5, 12.7], "optB88-vdW": [12.1, 12.4, 12.6], "RPBE": [13.0, 13.1, 13.1], "range": [0.9, 0.7, 0.5], "range_without_RPBE": [0.3, 0.3, 0.2]}}, "from_the_gas": {"about": "Of an ideal gas that is trapped at every collision, and then either leaves or takes this step, on 15 sites a nm².", "collisions_per_site_and_s_at_10_Pa": [9300.0, 8500.0, 7800.0], "log10_chance_per_collision": {"rev-vdW-DF2": [0.0, 0.0, 0.0], "r²SCAN+rVV10": [0.0, 0.0, 0.0], "optB88-vdW": [0.0, 0.0, 0.0], "RPBE": [0.0, 0.0, 0.0], "range": [0.0, 0.0, 0.0], "range_without_RPBE": [0.0, 0.0, 0.0]}}}, "in_rev-vdW-DF2": {"apart": {"SiH3N(CH3)2*": "N to 1 Mo; Si to 4 Mo; H to 1 Mo (×2)", "SiH3*": "Si to 1 Mo; H to 1 Mo (×3)"}, "along_the_path": {"before": {"eV_against_the_top_on_the_structures_mesh": -0.17, "parting_N5–Si10_Å": 1.94, "bonded": "N to 1 Mo; Si to 4 Mo; H to 1 Mo (×2)"}, "top": {"eV_against_the_top_on_the_structures_mesh": 0.0, "parting_N5–Si10_Å": 2.43, "bonded": "N to 1 Mo; Si to 6 Mo; H to 1 Mo (×2)"}, "after": {"eV_against_the_top_on_the_structures_mesh": -2.28, "parting_N5–Si10_Å": 3.47, "bonded": "N to 1 Mo; Si to 6 Mo; H to 2 Mo (×2); H to 1 Mo"}}, "at_the_top": {"bonds_to_the_slab_Å": {"N5–Mo(l)": [2.04], "Si10–Mo(l)": [2.66, 2.69, 2.69, 2.84, 3.08, 3.08], "H11–Mo(l)": [1.77], "H13–Mo(l)": [1.77]}, "own_bonds_Å": {"C1–N5": 1.47, "N5–C6": 1.47, "Si10–H12": 1.5}, "bader_charge_e": -0.96, "bader_charges_e": {"C1": 0.31, "N5": -1.12, "C6": 0.31, "Si10": 0.98}, "work_function_eV": {"the_layer_alone": 4.19, "with_it": 4.16}, "wavenumbers_cm-1": "191i 69 91 103 162 174 193 224 242 261 346 349 422 506 581 607 641 860 897 1016 1057 1101 1111 1208 1377 1400 1412 1421 1428 1438 1723 1729 2070 2879 2883 2932 2935 3019 3022", "structure_Å": "C1 0.00 0.00 5.44; H2 0.70 -0.59 4.83; H3 0.55 0.85 5.88; H4 -0.38 -0.64 6.26; N5 -1.11 0.50 4.63; C6 -1.95 1.40 5.43; H7 -2.44 0.84 6.25; H8 -1.32 2.20 5.87; H9 -2.72 1.87 4.82; Si10 -2.40 -1.30 3.64; H11 -0.74 -2.09 4.18; H12 -2.77 -1.83 4.99; H13 -3.68 0.01 4.18; Mo(l) -0.86 0.86 2.63; Mo(l) -4.55 -2.26 1.65; Mo(l) -0.28 -2.53 2.53; Mo(l) -2.58 -3.65 1.65; Mo(l) -2.02 -0.77 1.07; Mo(l) -4.26 0.30 2.53"}}, "notes": ["Past the top further bonds part, to give N(CH3)2* + SiH* + 2 H*, so the path doesn't end at the equation's products."], "doubts": ["Some of these results are doubtful; see the notes after them."], "notes_on_the_results": {"doubts": ["On PET-MAD 77 of 112 starts of SiH3N(CH3)2* broke up, so it may split as it lands. Its state is only the lowest that stayed whole.", "In rev-vdW-DF2 2 of 3 starts of SiH3* didn't stay as they were. The lowest of those became 3 H* + Si*, 2.55 eV below the given state, which may be short-lived."]}, "run_times": ["a search for a fragment's layers with the learned potential PET-MAD (100 atoms): 3,486 s on 16 vCPUs (AMD EPYC).", "anneals by molecular dynamics, and relaxations with a learned potential, and not DFT (96 atoms): 92 s on one shared H100.", "relaxations with a learned potential, and not DFT (96 atoms): 1 s on one shared H100.", "rev-vdW-DF2 relaxation of a slab in our DFT code, 4 runs (96 atoms): 214 to 279 s each on 16 vCPUs (AMD EPYC).", "rev-vdW-DF2 single point on a slab in our DFT code, with a search for lower electronic states, 4 runs (96 to 109 atoms): 47 to 996 s each on 16 vCPUs (AMD EPYC, Intel Xeon).", "a search for a fragment's poses with the learned potential PET-MAD (109 atoms): 2,344 s on 16 vCPUs (Intel Xeon).", "a search for a step's saddles with the learned potential PET-MAD (109 atoms): 1,076 s on 16 vCPUs (AMD EPYC).", "rev-vdW-DF2 search for a saddle and its ends in our DFT code, with the learned potential PET-MAD choosing the steps (109 atoms): 4,416 s on 16 vCPUs (Intel Xeon).", "r²SCAN+rVV10 single point on a slab in our DFT code, with a search for lower electronic states, 2 runs (96 to 109 atoms): 383 to 500 s each on 16 vCPUs (Intel Xeon).", "optB88-vdW single point on a slab in our DFT code, with a search for lower electronic states, 2 runs (96 to 109 atoms): 114 to 179 s each on 16 vCPUs (Intel Xeon).", "RPBE single point on a slab in our DFT code, with a search for lower electronic states, 2 runs (96 to 109 atoms): 61 to 235 s each on 16 vCPUs (AMD EPYC, Intel Xeon).", "rev-vdW-DF2 force constants of an adsorbate by finite differences in our DFT code, 3 runs (109 atoms): 465 to 1,065 s each on 16 vCPUs (AMD EPYC, Intel Xeon)."]}